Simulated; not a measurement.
{"formula": "La4CoSb2", "space_group": "I4/mmm", "property": "relaxed structure and formation energy", "method": {"name": "r²SCAN+rVV10", "program": "dft", "known_error": "On compounds with a large volume per atom in our tests, it missed measured formation enthalpies by 0.06 eV per atom and volumes by 1.7% on average. Its competing phases and elements may have used any of our builds. Put on one zero, their energies agreed within 0.13 meV per atom in nine of ten, but about one magnetic run in fifty ended in another state."}, "notes": ["A learned potential took the relaxation's first steps, and DFT finished it. No distortion of lower symmetry was looked for, except any that an order of spins or orbitals brings, so the crystal may be unstable against one.", "The values with spin–orbit coupling rest on a further run, with no atom moved. All the others leave it out.", "The hull is built from a list of measured and predicted phases of these elements, in the same method. Most of those were relaxed by a learned potential and then loosely by DFT, which in a few left the potential's cell as it was.", "In our tests the cohesive energies of 22 transition metals missed by 0.4 eV per atom on average, and a compound carries its elements' errors in proportion.", "The states at the Fermi level are averaged over about 0.1 eV.", "A label such as La1 counts that element's sites, in the structure's order.", "Our list of phases has no other structure of this formula, so none was compared.", "r²SCAN puts the magnetic metals Cr, Fe and Co too low in energy beside many of their compounds, so one that has been made can seem unstable, most of all where that element is among its competing phases. In our tests, the formation energies of CoSb, Co₂P, Zr₂Co, HfCo₂, FeGe, FeSi and Cr₃Si lay about 0.1 to 0.2 eV per atom above measured ones, but those of Pt's alloys with Cr or Fe (CrPt₃, FePt, FePt₃ and Fe₃Pt) lay about as far below."], "values": {"formation_energy_eV_per_atom": -0.889, "energy_above_hull_meV_per_atom": 47, "cohesive_energy_eV_per_atom": 4.82, "band_gap_eV": 0.0, "states_at_fermi_level_per_eV_per_atom": 0.75, "unenhanced_sommerfeld_coefficient_mJ_per_K2_per_mol_of_atoms": 1.77, "density_g_per_cm3": 6.63, "volume_Å3_per_atom": 30.72, "magnetic_order": "none", "formation_energy_with_spin_orbit_eV_per_atom": -0.889, "band_gap_with_spin_orbit_eV": 0.0, "states_at_fermi_level_with_spin_orbit_per_eV_per_atom": 0.75, "dimensions_of_bonding": 3, "is_polar": false, "nearest_neighbours_Å": {"La–Co": 2.47, "La–Sb": 3.29}, "neighbours": {"La1": "2 Co at 2.47 Å (180° apart), 8 La (4 at 3.49 and 4 at 3.91 Å) and 4 Sb at 3.51 Å", "La2": "1 Co at 3.03 Å, 5 Sb (1 at 3.29 and 4 at 3.53 Å) and 4 La at 3.91 Å", "Co": "6 La (4 at 2.47 and 2 at 3.03 Å) [octahedron, uneven bonds]", "Sb": "9 La (1 at 3.29, 4 at 3.51 and 4 at 3.53 Å)"}, "lowest_mixture_of_other_formulas": [{"formula": "La2Sb", "space_group": "I4/mmm", "share_of_atoms": 0.857, "formation_energy_eV_per_atom": -1.091, "structure_is_from": "the Materials Project"}, {"formula": "Co", "share_of_atoms": 0.143}], "energy_above_that_mixture_meV_per_atom": 47}, "structure": {"cell": {"a": 4.936, "c": 17.649}, "sites": [["La", "4c", 0, 0.5, 0], ["La", "4e", 0, 0, 0.1717], ["Co", "2a", 0, 0, 0], ["Sb", "4e", 0, 0, 0.3583]], "relaxed_in": "r²SCAN+rVV10", "before_relaxation": {"source": "a calculated one from the Alexandria database", "space_group": "I4/mmm", "cell": {"a": 5.009, "c": 17.534}, "sites": [["La", "4c", 0, 0.5, 0], ["La", "4e", 0, 0, 0.1718], ["Co", "2a", 0, 0, 0], ["Sb", "4e", 0, 0, 0.3596]]}}, "notes_on_the_results": {"notes": ["The formation energy is relative to double hcp La, ferromagnetic fcc Co (lower in r²SCAN+rVV10 than its usual form) and rhombohedral Sb.", "No lower state came from starting with parallel or opposed spins. The relaxation ended with a net 0.14 μB in its cell of 7 atoms, which counts as only a trace, so the final run had no spin."]}, "run_times": {"relaxation_and_ground_state": ["The learned potential PET-OMat, first guess at the structure, which DFT may not use (7 atoms): 12 s on 4 vCPUs (AMD EPYC).", "r²SCAN+rVV10 single point, 8 runs (7 atoms): from 9 s (243 k-points, light settings) to 25 s (243 k-points, spin-polarised, light settings) on 4 vCPUs (AMD EPYC), summing to 2.3 min.", "r²SCAN+rVV10 single point, 4 runs (14 atoms, 128 k-points, spin-polarised, light settings): 17 to 19 s each on 16 vCPUs (AMD EPYC), summing to 71 s.", "r²SCAN+rVV10 relaxation, 2 runs (7 atoms, 243 k-points, spin-polarised, 5 steps): 26 to 33 s each on 16 vCPUs (AMD EPYC).", "r²SCAN+rVV10 single point with band energies (7 atoms, 243 k-points, bands at 127 k-points): 11 s on 16 vCPUs (AMD EPYC).", "r²SCAN+rVV10 single point with density of states (7 atoms, 147 k-points, 1,176-point k-mesh for the density of states): 10 s on 16 vCPUs (AMD EPYC).", "r²SCAN+rVV10+SOC single point with density of states (7 atoms, 147 k-points, 1,176-point k-mesh for the density of states): 29 s on 16 vCPUs (AMD EPYC).", "Together these used 58 vCPU-minutes."]}}